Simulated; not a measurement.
{"formula": "AlSe", "space_group": "P6_3mc", "property": "one free layer's structure and bands, and the energy to peel it off the crystal", "method": {"name": "r²SCAN+rVV10, with HSE06 for the gap that is marked so", "program": "dft", "known_error": "In our tests its exfoliation energies lay within the wide scatter of measurements for three crystals and 35% under the one measurement for a fourth, the gaps of 11 monolayers were on average a fifth narrower than tunnelling spectra give on a substrate (which itself narrows them), and the ionisation energies of three dichalcogenides were within 0.15 eV of the usual values on a substrate, so that with the narrow gaps their affinities came out 0.4 to 0.6 eV too large, while wide-gap BN's ionisation energy was 1.5 eV too small. Those tests were all without HSE06."}, "notes": ["The layer's values leave out spin–orbit coupling.", "The shortest contact between the crystal's layers is Se–Se.", "The layer was relaxed with about 14 Å of vacuum between its images, keeping its symmetry, and wasn't tested for distortions or unstable vibrations. Its cell is converged to about 0.3% by its stress, with any steps made between relaxations in fixed cells.", "The space group and the ground state are the bulk crystal's, as are the sizes of the errors in the later notes, though their warnings about the method hold for the layer too.", "The remaining notes are on the crystal's structure and ground state.", "The gap in r²SCAN+rVV10 is typically 20 to 30% too narrow, by our tests."], "caution": "Some of these results are doubtful; see the notes after them.", "values": {"exfoliation_energy_meV_per_Å2": 14.4, "exfoliation_energy_meV_per_atom": 44, "layer_band_gap_eV": 2.29, "layer_gap_is_direct": false, "layer_least_direct_gap_eV": 2.99, "layer_valence_top_at": "a point 0.3 of the way from Γ to K", "layer_conduction_bottom_at": "M", "layer_band_gap_hse06_eV": 2.68, "layer_ionisation_energy_eV": 6.07, "layer_electron_affinity_eV": 3.78, "layer_magnetic_order": "none", "layer_thickness_between_outermost_nuclei_Å": 4.87, "layer_strain_when_freed_percent": 0.0, "layer_spacing_in_the_crystal_Å": 8.23, "shortest_contact_between_layers_Å": 3.99}, "structure": {"free_layer": {"layer_group_in_its_standard_setting": "p-6m2", "cell": {"a": 3.746, "b": 3.746, "gamma": 120.0}, "columns": ["element", "x", "y", "height_Å"], "atoms": [["Al", 0.0, 0.0, -1.289], ["Al", 0.0, 0.0, 1.289], ["Se", 0.6667, 0.3333, -2.434], ["Se", 0.6667, 0.3333, 2.434]], "relaxed_in": "r²SCAN+rVV10"}, "bulk_crystal": {"cell": {"a": 3.746, "c": 32.928}, "sites": [["Al", "2a", 0, 0, 0], ["Al", "2a", 0, 0, 0.0783], ["Al", "2b", "1/3", "2/3", 0.2503], ["Al", "2b", "1/3", "2/3", 0.3286], ["Se", "2a", 0, 0, 0.2155], ["Se", "2a", 0, 0, 0.3634], ["Se", "2b", "1/3", "2/3", 0.1131], ["Se", "2b", "1/3", "2/3", 0.9652]], "relaxed_in": "r²SCAN+rVV10", "starting_structure": "a guess, made by putting other elements into another crystal's structure, and relaxing or resizing it with learned potentials"}}, "ground_state": {"method": "r²SCAN+rVV10", "program": "dft", "energy_above_hull_meV_per_atom": 11, "magnetic_order": "none"}, "notes_on_the_results": {"notes": ["Where the edges lie is less sure than the gap, since other valleys may come close.", "In HSE06, by the DFT code, at the same positions and without spin–orbit coupling, the layer's gap is 2.68 eV, indirect by 0.73 eV. The crystal's gap in HSE06 is 1.84 eV.", "The remaining notes are on the crystal's structure and ground state.", "The crystal's relaxation moved far from the starting structure."]}, "run_times": {"this_property": ["r²SCAN+rVV10 single point, 6 runs (36 k-points): from 5 s (4 atoms, cell with vacuum) to 17 s (16 atoms) on 4 vCPUs (AMD EPYC), summing to 58 s.", "r²SCAN+rVV10 single point, 2 runs (16 atoms, 36 k-points): 9 s each on 16 vCPUs (AMD EPYC).", "r²SCAN+rVV10 relaxation in a fixed cell, 4 runs (4 atoms, 36 k-points, cell with vacuum): from 5 s to 9 s (both of those: 5 steps) on 4 vCPUs (AMD EPYC), summing to 29 s.", "r²SCAN+rVV10 single point with band energies, 3 runs (4 atoms, 36 k-points, cell with vacuum): from 7 s (bands at 10 k-points) to 12 s (bands at 57 k-points) on 4 vCPUs (AMD EPYC), summing to 29 s.", "HSE06 single point with band energies, 2 runs: 18 s (4 atoms, 72 k-points, bands at 3 k-points, cell with vacuum) and 38 s (16 atoms, 49 k-points, bands at 4 k-points) on 16 vCPUs (AMD EPYC).", "Together these used 27 vCPU-minutes."]}}